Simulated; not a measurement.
{"material": "Tl(0001) on TiO₂(100) (rutile structure)", "family": "metal films on oxides and halides", "design": {"metal": "Tl(0001)", "substrate": "TiO2(100)"}, "interface": "Tl(0001) on TiO₂(100) (rutile structure)", "metal_structure": "hcp", "model": "A clean film on a clean face, at 0 K. It is strained to a common cell with at least six of its atoms to a layer, and never to a smaller one or a multiple of that, even where the two lattices match, so it usually meets the face at many different sites. The work of adhesion is the work to part them, or twice the metal's surface energy if that is less. The contact angle follows from it by the Young–Dupré equation.", "method": "r²SCAN+rVV10 with PAW, in the DFT code. The film was then moved to a slab of eight layers, relaxed beforehand in the face's smallest cell. The work to part, the DFT structure and the distances are on those eight layers, and the ceramic's surface energy is on four. Each material's crystal, the ceramic's surface energy, the metal's and an insulator's band edges were calculated once beforehand, and aren't among this design's timed runs. The crystals and edges are from the DFT code, and a surface energy whose method isn't given above is from the DFT code.", "check_against_measurements": {"summary": "The work of adhesion was compared with published wetting, mostly read at second hand (Harding 1970, Ogino 1973, Li 1992, Gladkikh 2015, and others). Nearly all is of liquid drops, whose works were divided by 0.78, the median ratio of the liquids' measured tensions to the calculated surface energies. On 46 pairs, changes were 0.73 J/m² off, against 0.84 for predicting none, but changes of substrate alone were no better than predicting none, and Fe, Co and Ni on silica came out about 1 J/m² too low. So the least change is supported only for a change of metal. A single contact angle, fitted to all pairs, does better, at 0.60. Pairs that reacted in the laboratory were left out, though some are allowed here, such as Ti on MgO. The angle was not scored, and the height and the barrier are unchecked. Three pairs that were found later, on Y₂O₃ and BaTiO₃, were missed by 0.4 to 0.6 J/m², and leave those figures nearly as they are. Only 16 of the listed crystals were compared, so the rest are unchecked, as are films of Sb, Bi and compounds.", "properties": {"work of adhesion": {"bar": "missed, with an error in a change of 0.73 J/m² where at most 0.45 was allowed, and 73% of signs right where 80% were needed", "least_change_taken_as_resolved": "0.8 J/m²"}}, "failed": {"a work of adhesion's change between two substrates": "an error in a change of 0.68 J/m², against a bar of 0.45 and 0.60 for predicting no change"}}, "warnings": ["There is no Hubbard U, and no spin unless the metal is a magnet, so electrons that pass to the oxide's cations are poorly described."], "caution": "Some of these results are doubtful; see the notes after them.", "work_of_adhesion_J_per_m2": 0.61, "work_to_part_J_per_m2": 0.61, "work_to_part_before_sides_relax_J_per_m2": null, "work_to_part_by_PET_MAD_J_per_m2": null, "given_back_as_sides_relax_J_per_m2": null, "contact_angle_degrees": 72, "metal_surface_energy_J_per_m2": 0.47, "ceramic_surface_energy_mean_of_both_faces_J_per_m2": 1.16, "first_layer_above_highest_ceramic_atom_angstrom": 2.43, "first_layer_to_nearest_ceramic_atom": {"Tl–O": {"least_angstrom": 2.56, "mean_angstrom": 2.76, "film_atoms": 8, "film_atoms_near_the_least": 6, "near_means_within_angstrom": 0.35}, "Tl–Ti": {"least_angstrom": 3.89, "mean_angstrom": 4.0, "film_atoms": 8, "film_atoms_near_the_least": 8, "near_means_within_angstrom": 0.35}}, "in_the_top_angstrom_of_a_cell_of_the_bare_face": "1 O and 1 Ti", "area_angstrom2": 81.2, "film_principal_strains": [-0.0148, -0.0231], "angle_as_laid_between_film_shortest_in_plane_bond_and_face_shortest_repeat_degrees": 30.2, "k_mesh": [4, 2, 1], "electron_barrier_with_HSE06_edges_eV": null, "ceramic_HSE06_gap_on_its_mesh_eV": 3.39, "barrier_range_over_the_middle_atoms_eV": null, "barrier_definition": "The bulk's HSE06 conduction edge, lined up on the electrostatic potential at the slab's middle atoms, less the slab's r²SCAN+rVV10 Fermi level. The range is the span of those atoms' line-ups. That span is between single sites of a thin, relaxed slab, and isn't the mean's error. In 173 test designs the innermost atoms alone moved the mean by at most about 0.25 eV.", "bulk_HSE06_and_r2SCAN_edges_seconds_on_16_CPUs": 7, "structure_relaxed_by_PET_MAD": {"cell_angstrom": [[0.0, 5.904, 0.0], [-13.75, 0.0, 0.0], [0.0, 0.0, 31.125]], "elements": ["O", "O", "O", "O", "O", "O", "Ti", "Ti", "Ti", "Ti", "Ti", "Ti", "O", "O", "O", "O", "O", "O", "O", "O", "O", "O", "O", "O", "Ti", "Ti", "Ti", "Ti", "Ti", "Ti", "O", "O", "O", "O", "O", "O", "O", "O", "O", "O", "O", "O", "Ti", "Ti", "Ti", "Ti", "Ti", "Ti", "O", "O", "O", "O", "O", "O", "O", "O", "O", "O", "O", "O", "Ti", "Ti", "Ti", "Ti", "Ti", "Ti", "O", "O", "O", "O", "O", "O", "Tl", "Tl", "Tl", "Tl", "Tl", "Tl", "Tl", "Tl", "Tl", "Tl", "Tl", "Tl", "Tl", "Tl", "Tl", "Tl", "Tl", "Tl", "Tl", "Tl", "Tl", "Tl", "Tl", "Tl", "Tl", "Tl", "Tl", "Tl", "Tl", "Tl", "Tl", "Tl"], "positions_angstrom": [[-2.968, 0.0, 5.5], [-7.551, 0.0, 5.5], [-12.134, 0.0, 5.5], [-2.968, 2.952, 5.5], [-7.551, 2.952, 5.5], [-12.134, 2.952, 5.5], [-2.47, 1.476, 6.474], [-7.053, 1.476, 6.474], [-11.637, 1.476, 6.474], [-2.47, 4.428, 6.474], [-7.053, 4.428, 6.474], [-11.637, 4.428, 6.474], [-1.281, 5.903, 7.274], [-5.864, 5.903, 7.274], [-10.448, 5.903, 7.274], [-1.281, 2.951, 7.274], [-5.864, 2.951, 7.274], [-10.448, 2.951, 7.274], [-3.66, 1.476, 7.854], [-8.244, 1.476, 7.854], [-12.827, 1.476, 7.854], [-3.66, 4.428, 7.854], [-8.244, 4.428, 7.854], [-12.827, 4.428, 7.854], [-0.134, 0.001, 8.718], [-4.718, 0.001, 8.718], [-9.301, 0.001, 8.718], [-0.134, 2.953, 8.718], [-4.718, 2.953, 8.718], [-9.301, 2.953, 8.718], [-0.897, 1.476, 9.639], [-5.48, 1.476, 9.639], [-10.064, 1.476, 9.639], [-0.897, 4.428, 9.639], [-5.48, 4.428, 9.639], [-10.064, 4.428, 9.639], [-3.182, 0.0, 10.214], [-7.766, 0.001, 10.214], [-12.348, -0.0, 10.213], [-3.181, 2.952, 10.214], [-7.766, 2.951, 10.214], [-12.348, 2.953, 10.213], [-2.377, 1.48, 11.056], [-6.962, 1.48, 11.06], [-11.542, 1.48, 11.053], [-2.376, 4.432, 11.055], [-6.962, 4.432, 11.052], [-11.544, 4.432, 11.058], [-1.308, 5.907, 11.969], [-5.891, 5.904, 11.968], [-10.476, 5.905, 11.97], [-1.309, 2.952, 11.97], [-5.892, 2.955, 11.969], [-10.475, 2.954, 11.969], [-3.505, 1.477, 12.571], [-8.085, 1.477, 12.573], [-12.67, 1.477, 12.564], [-3.503, 4.429, 12.567], [-8.088, 4.429, 12.566], [-12.67, 4.428, 12.571], [-0.098, 5.909, 13.303], [-4.683, 5.906, 13.302], [-9.269, 5.899, 13.307], [-0.099, 2.949, 13.304], [-4.683, 2.953, 13.302], [-9.268, 2.96, 13.305], [-0.568, 1.479, 14.372], [-5.168, 1.479, 14.369], [-9.739, 1.48, 14.373], [-0.578, 4.431, 14.37], [-5.154, 4.431, 14.372], [-9.74, 4.431, 14.372], [-15.149, 10.428, 16.917], [-13.478, 7.466, 17.1], [-18.622, 10.417, 17.071], [-16.877, 7.484, 17.237], [-22.042, 10.421, 17.175], [-20.266, 7.466, 16.811], [-25.436, 10.422, 17.046], [-23.763, 7.465, 16.997], [-15.198, 6.819, 20.093], [-13.49, 9.783, 20.007], [-18.684, 6.821, 20.03], [-16.908, 9.788, 20.079], [-22.071, 6.825, 20.021], [-20.358, 9.748, 20.08], [-25.505, 6.819, 20.076], [-23.815, 9.772, 20.055], [-15.194, 10.729, 22.867], [-13.475, 7.778, 22.867], [-18.631, 10.729, 22.867], [-16.913, 7.778, 22.867], [-22.069, 10.729, 22.867], [-20.35, 7.778, 22.867], [-25.506, 10.729, 22.867], [-23.788, 7.778, 22.867], [-15.194, 6.794, 25.625], [-13.475, 9.745, 25.625], [-18.631, 6.794, 25.625], [-16.913, 9.745, 25.625], [-22.069, 6.794, 25.625], [-20.35, 9.745, 25.625], [-25.506, 6.794, 25.625], [-23.788, 9.745, 25.625]]}, "structure_relaxed_by_DFT": {"cell_angstrom": [[0.0, 5.904, 0.0], [-13.75, 0.0, 0.0], [0.0, 0.0, 39.95]], "elements": ["O", "O", "O", "O", "O", "O", "Ti", "Ti", "Ti", "Ti", "Ti", "Ti", "O", "O", "O", "O", "O", "O", "O", "O", "O", "O", "O", "O", "Ti", "Ti", "Ti", "Ti", "Ti", "Ti", "O", "O", "O", "O", "O", "O", "O", "O", "O", "O", "O", "O", "Ti", "Ti", "Ti", "Ti", "Ti", "Ti", "O", "O", "O", "O", "O", "O", "O", "O", "O", "O", "O", "O", "Ti", "Ti", "Ti", "Ti", "Ti", "Ti", "O", "O", "O", "O", "O", "O", "O", "O", "O", "O", "O", "O", "Ti", "Ti", "Ti", "Ti", "Ti", "Ti", "O", "O", "O", "O", "O", "O", "O", "O", "O", "O", "O", "O", "Ti", "Ti", "Ti", "Ti", "Ti", "Ti", "O", "O", "O", "O", "O", "O", "O", "O", "O", "O", "O", "O", "Ti", "Ti", "Ti", "Ti", "Ti", "Ti", "O", "O", "O", "O", "O", "O", "O", "O", "O", "O", "O", "O", "Ti", "Ti", "Ti", "Ti", "Ti", "Ti", "O", "O", "O", "O", "O", "O", "Tl", "Tl", "Tl", "Tl", "Tl", "Tl", "Tl", "Tl", "Tl", "Tl", "Tl", "Tl", "Tl", "Tl", "Tl", "Tl", "Tl", "Tl", "Tl", "Tl", "Tl", "Tl", "Tl", "Tl", "Tl", "Tl", "Tl", "Tl", "Tl", "Tl", "Tl", "Tl"], "positions_angstrom": [[-2.896, -0.068, 5.57], [-7.48, -0.068, 5.57], [-12.063, -0.068, 5.57], [-2.896, 2.884, 5.57], [-7.48, 2.884, 5.57], [-12.063, 2.884, 5.57], [-2.396, 1.408, 6.548], [-6.98, 1.408, 6.548], [-11.563, 1.408, 6.548], [-2.396, 4.36, 6.548], [-6.98, 4.36, 6.548], [-11.563, 4.36, 6.548], [-1.202, -0.068, 7.33], [-5.786, -0.068, 7.33], [-10.369, -0.068, 7.33], [-1.202, 2.884, 7.33], [-5.786, 2.884, 7.33], [-10.369, 2.884, 7.33], [-3.644, 1.41, 17.136], [-8.226, 1.41, 17.136], [-12.809, 1.41, 17.136], [-3.644, 4.362, 17.136], [-8.226, 4.362, 17.137], [-12.81, 4.362, 17.135], [-0.022, -0.066, 17.956], [-4.608, -0.065, 17.958], [-9.189, -0.066, 17.956], [-0.022, 2.886, 17.956], [-4.607, 2.885, 17.957], [-9.19, 2.887, 17.957], [-0.864, 1.41, 18.915], [-5.449, 1.411, 18.916], [-10.031, 1.411, 18.915], [-0.864, 4.363, 18.914], [-5.449, 4.362, 18.916], [-10.031, 4.362, 18.916], [-3.159, -0.064, 19.457], [-7.743, -0.065, 19.459], [-12.325, -0.066, 19.457], [-3.158, 2.887, 19.456], [-7.743, 2.887, 19.459], [-12.325, 2.888, 19.457], [-2.297, 1.411, 20.27], [-6.883, 1.411, 20.276], [-11.463, 1.411, 20.27], [-2.297, 4.363, 20.27], [-6.881, 4.363, 20.272], [-11.464, 4.363, 20.274], [-1.273, -0.064, 21.21], [-5.856, -0.064, 21.212], [-10.439, -0.064, 21.211], [-1.273, 2.887, 21.21], [-5.856, 2.888, 21.212], [-10.439, 2.888, 21.211], [-3.464, 1.412, 21.801], [-8.046, 1.412, 21.804], [-12.633, 1.412, 21.794], [-3.464, 4.364, 21.796], [-8.049, 4.364, 21.801], [-12.628, 4.364, 21.804], [-0.033, -0.061, 22.518], [-4.614, -0.064, 22.518], [-9.201, -0.066, 22.521], [-0.034, 2.885, 22.519], [-4.614, 2.889, 22.518], [-9.201, 2.891, 22.521], [-0.528, 1.412, 23.594], [-5.111, 1.413, 23.598], [-9.701, 1.413, 23.59], [-0.533, 4.364, 23.591], [-5.113, 4.364, 23.59], [-9.701, 4.364, 23.6], [-3.654, 1.409, 12.524], [-8.237, 1.409, 12.524], [-12.82, 1.409, 12.524], [-3.654, 4.361, 12.524], [-8.237, 4.361, 12.524], [-12.82, 4.361, 12.524], [-0.025, -0.067, 13.387], [-4.607, -0.066, 13.385], [-9.19, -0.066, 13.385], [-0.024, 2.886, 13.385], [-4.608, 2.885, 13.386], [-9.191, 2.886, 13.385], [-0.892, 1.41, 14.306], [-5.476, 1.409, 14.306], [-10.058, 1.409, 14.306], [-0.892, 4.361, 14.307], [-5.476, 4.361, 14.306], [-10.059, 4.361, 14.306], [-3.183, -0.066, 14.828], [-7.767, -0.066, 14.828], [-12.35, -0.066, 14.829], [-3.184, 2.886, 14.829], [-7.767, 2.886, 14.829], [-12.35, 2.885, 14.828], [-2.3, 1.41, 15.683], [-6.884, 1.41, 15.683], [-11.466, 1.41, 15.682], [-2.301, 4.362, 15.684], [-6.883, 4.362, 15.682], [-11.466, 4.362, 15.682], [-1.36, -0.066, 16.608], [-5.944, -0.066, 16.608], [-10.526, -0.066, 16.608], [-1.36, 2.886, 16.609], [-5.944, 2.886, 16.608], [-10.526, 2.886, 16.608], [-3.59, 1.408, 7.931], [-8.173, 1.408, 7.931], [-12.756, 1.408, 7.931], [-3.589, 4.36, 7.931], [-8.173, 4.36, 7.931], [-12.756, 4.36, 7.931], [-0.057, -0.068, 8.787], [-4.64, -0.068, 8.787], [-9.224, -0.068, 8.788], [-0.057, 2.884, 8.788], [-4.641, 2.884, 8.788], [-9.224, 2.884, 8.787], [-0.881, 1.408, 9.679], [-5.464, 1.408, 9.679], [-10.048, 1.409, 9.679], [-0.881, 4.36, 9.679], [-5.464, 4.36, 9.679], [-10.048, 4.36, 9.679], [-3.164, -0.067, 10.226], [-7.747, -0.067, 10.226], [-12.331, -0.067, 10.225], [-3.164, 2.884, 10.226], [-7.747, 2.884, 10.225], [-12.331, 2.884, 10.226], [-2.325, 1.409, 11.114], [-6.909, 1.409, 11.114], [-11.493, 1.409, 11.114], [-2.326, 4.36, 11.114], [-6.908, 4.36, 11.114], [-11.492, 4.36, 11.114], [-1.356, -0.067, 11.999], [-5.938, -0.067, 11.999], [-10.522, -0.067, 11.999], [-1.355, 2.885, 11.999], [-5.939, 2.885, 11.999], [-10.522, 2.885, 11.999], [-15.176, 10.379, 26.009], [-13.46, 7.421, 26.145], [-18.626, 10.374, 26.167], [-16.86, 7.426, 26.013], [-22.031, 10.377, 26.105], [-20.295, 7.427, 25.867], [-25.412, 10.374, 25.832], [-23.789, 7.423, 26.122], [-15.202, 6.902, 28.974], [-13.441, 9.871, 28.88], [-18.633, 6.922, 28.88], [-16.881, 9.841, 29.005], [-22.033, 6.904, 28.945], [-20.353, 9.839, 29.017], [-25.496, 6.88, 29.025], [-23.804, 9.867, 28.91], [-15.184, 10.652, 31.69], [-13.465, 7.7, 31.69], [-18.622, 10.652, 31.69], [-16.903, 7.7, 31.69], [-22.059, 10.652, 31.69], [-20.34, 7.7, 31.69], [-25.496, 10.652, 31.69], [-23.778, 7.7, 31.69], [-15.184, 6.716, 34.448], [-13.465, 9.668, 34.448], [-18.622, 6.716, 34.448], [-16.903, 9.668, 34.448], [-22.059, 6.716, 34.448], [-20.34, 9.668, 34.448], [-25.496, 6.716, 34.448], [-23.778, 9.668, 34.448]]}, "notes_on_the_results": {"warnings": ["The energies of rutile's (100) slabs converge slowly with their thickness, and no thicker one was tried under this film."], "why_null": "work_to_part_before_sides_relax_J_per_m2, work_to_part_by_PET_MAD_J_per_m2 and given_back_as_sides_relax_J_per_m2 weren't calculated for the slabs that give the work to part. Values of electron_barrier_with_HSE06_edges_eV and barrier_range_over_the_middle_atoms_eV that aren't known to be sound are left out."}, "run_times": ["search of a film's placings with PET-MAD (104 atoms): 60 s on 16 vCPUs (AMD EPYC).", "r²SCAN+rVV10 relaxation of a slab, 5 runs (32 to 104 atoms): 35 to 267 s each on 16 vCPUs (AMD EPYC).", "r²SCAN+rVV10 relaxation of a joined cell (176 atoms): 1,381 s on 16 vCPUs (Intel Xeon).", "r²SCAN+rVV10 relaxation of a bare slab, 2 runs (144 atoms): 85 to 788 s each on 16 vCPUs (AMD EPYC, Intel Xeon).", "r²SCAN+rVV10 relaxation of a bare film in the DFT code, 2 runs (32 atoms): 72 to 80 s each on 16 vCPUs (AMD EPYC, Intel Xeon)."]}